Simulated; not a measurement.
{"formula": "Ni2GaSbO6", "space_group": "R3", "property": "dielectric response", "method": {"name": "r²SCAN+U (U = 2.4 eV on Ni) finite displacements for the vibrations and the Born charges, by forces and Berry phases, and HSE06 perturbation theory for the electronic permittivity, at 0 K, in its magnetic order", "program": "dft", "known_error": "In our tests of this method on magnetic insulators in which HSE06 gave a value, most of them with a U, the electronic permittivity was typically 5% from the measured one (12 crystals, whose mean errors reached 10%), and the static one typically 7% (15, many measured at room temperature, whose mean errors reached 21%)."}, "notes": ["Perturbation theory here doesn't take r²SCAN with spin, so the electronic permittivity is HSE06's, on the same structure.", "The indices and the reflectance, at normal incidence, hold well below the gap and above the vibrations, and the polarisability is by Clausius and Mossotti's relation. A single permittivity is a mean over directions, and the single index and the reflectance follow from the mean electronic permittivity. The principal indices are listed lowest first, and the birefringence is their spread.", "Tensors have x along a and y in the plane of a and b, and a Born tensor is that of the atom at its site's listed position, with a row for each direction of the field. An element's sites are numbered in the structure's order.", "The listed frequencies are harmonic, at Γ and transverse, with each degenerate set given once. Stability away from Γ wasn't calculated.", "The static permittivity is for a cell that keeps its shape, so it leaves out any part from a piezoelectric strain.", "The values leave out spin–orbit coupling.", "The remaining notes are on the crystal's structure and ground state.", "In our tests on oxides of divalent Mn or Ni, the gap in r²SCAN with a U was mostly too narrow, by up to 1.8 eV.", "r²SCAN+U can choose the wrong magnetic order, or give one to a crystal that really has none."], "values": {"static_permittivity": 11.0, "electronic_permittivity": 4.23, "ionic_permittivity": 6.78, "refractive_index": 2.06, "principal_refractive_indices": [2.048, 2.062, 2.062], "birefringence": 0.014, "reflectance_below_the_gap": 0.12, "electronic_polarisability_Å3_per_formula_unit": 12.8, "static_permittivity_tensor": [[10.2, 0, 0], [0, 10.2, 0], [0, 0, 12.7]], "electronic_permittivity_tensor": [[4.25, 0, 0], [0, 4.25, 0], [0, 0, 4.19]], "born_charges_e": [{"site": "Ni1", "mean": 1.96, "tensor": [[2.07, 0.02, 0], [-0.02, 2.07, 0], [0, 0, 1.74]]}, {"site": "Ni2", "mean": 2.02, "tensor": [[1.99, 0.06, 0], [-0.06, 1.99, 0], [0, 0, 2.09]]}, {"site": "Ga", "mean": 3.55, "tensor": [[3.51, -0.37, 0], [0.37, 3.51, 0], [0, 0, 3.64]]}, {"site": "Sb", "mean": 4.73, "tensor": [[4.72, 0.26, 0], [-0.26, 4.72, 0], [0, 0, 4.75]]}, {"site": "O1", "mean": -2.04, "tensor": [[-2.22, 0.1, -0.2], [0.1, -1.85, 0.41], [-0.18, 0.48, -2.06]]}, {"site": "O2", "mean": -2.05, "tensor": [[-1.85, 0.01, 0.28], [-0.02, -2.27, -0.38], [0.39, -0.45, -2.01]]}], "infrared_active_frequencies_cm-1": [177, 215, 217, 233, 277, 292, 317, 347, 354, 427, 428, 455, 484, 547, 551, 610, 657, 705], "permittivity_that_each_adds": [0.11, 0.55, 0.34, 0.15, 0.11, 1.05, 0.04, 0.51, 1.07, 1.15, 0.01, 0.37, 0.78, 0.02, 0.1, 0.22, 0.19, 0.0], "other_optical_frequencies_cm-1": [], "highest_polar_longitudinal_frequency_cm-1": 718}, "structure": {"cell": {"a": 5.109, "c": 13.673}, "sites": [["Ni", "3a", 0, 0, 0], ["Ni", "3a", 0, 0, 0.4968], ["Ga", "3a", 0, 0, 0.2068], ["Sb", "3a", 0, 0, 0.7008], ["O", "9b", 0.0399, 0.6829, 0.2695], ["O", "9b", 0.0403, 0.3559, 0.7695]], "relaxed_in": "r²SCAN+U (U = 2.4 eV on Ni)", "starting_structure": "a calculated one from the Alexandria database"}, "ground_state": {"method": "r²SCAN+U", "program": "dft", "energy_above_hull_meV_per_atom": 34, "magnetic_order": "ferrimagnetic"}, "notes_on_the_results": {"notes": ["Of the 6.78 that the ions add to the mean permittivity, 1.15 comes from the vibration at 427 cm⁻¹ (kinetic energy 90% O), 1.07 from that at 354 cm⁻¹ (91% O) and 1.05 from that at 292 cm⁻¹ (46% Ni, 35% O and 12% Ga). The lowest vibration that adds 0.1 or more is at 177 cm⁻¹ (49% Ni, 33% Ga and 16% Sb), and adds 0.11. The polar vibrations' mean frequency, weighted by what each adds and taken over inverse squares, is 322 cm⁻¹.", "The lowest optical vibration's kinetic energy is 49% Ni, 33% Ga and 16% Sb, and the highest one's 100% O.", "For comparison, the crystal was relaxed again and calculated wholly in PBEsol, with a U of 6.2 eV on Ni. Its volume there is 0.5% larger. Its gap on the k-mesh is then 1.82 eV. That gives a mean electronic permittivity of 4.92 and a static one of 12.0, with the lowest vibration at 172 cm⁻¹. That relaxation, and any run in PBEsol with phonons or Berry phases, count in this record's times, but not in its values.", "The remaining notes are on the crystal's structure and ground state.", "Its opposed Ni moments are equal, as in an antiferromagnet, and it counts as ferrimagnetic only because no symmetry relates their sites."]}, "run_times": {"this_property": ["r²SCAN+U finite-difference Γ-point phonons with their ground state (10 atoms, 162 k-points, spin-polarised): 97 s on 16 vCPUs (AMD EPYC).", "r²SCAN+U single point with Berry-phase polarisation (10 atoms, 6×6×6 k-mesh, spin-polarised): 15 s on 4 vCPUs (AMD EPYC).", "r²SCAN+U single point with Berry-phase polarisation, 20 runs (10 atoms, 6×6×6 k-mesh, spin-polarised): 10 to 24 s each on 16 vCPUs, summing to 4.8 min.", "HSE06 single point (10 atoms, 50 k-points, spin-polarised): 24 s on 16 vCPUs (AMD EPYC).", "HSE06 DFPT permittivity and Born charges with their ground state (10 atoms, 50 k-points, further k-points of its own for the field's response, spin-polarised): 1.8 min on 16 vCPUs (AMD EPYC).", "PBEsol+U single point, 2 runs (10 atoms, spin-polarised): 9 s (98 k-points) and 25 s (432 k-points) on 4 vCPUs (AMD EPYC).", "PBEsol+U relaxation (10 atoms, 98 k-points, spin-polarised, 6 steps): 14 s on 4 vCPUs (AMD EPYC).", "PBEsol+U single point with band energies (10 atoms, 432 k-points, bands at 92 k-points, spin-polarised): 10 s on 16 vCPUs (AMD EPYC).", "PBEsol+U single point with band energies, 2 runs (10 atoms, 432 k-points, spin-polarised): 22 s (bands at 7 k-points) and 25 s (bands at 25 k-points) on 4 vCPUs (AMD EPYC).", "PBEsol+U DFPT Γ-point phonons, permittivity and Born charges with their ground state (10 atoms, 162 k-points, further k-points of its own for the field's response, spin-polarised): 48 s on 16 vCPUs (AMD EPYC).", "Together these used 2.7 vCPU-hours."]}}